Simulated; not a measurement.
{"formula": "Cu2ZnGeS4", "space_group": "I-42m", "property": "point defect", "of": {"defect": "Mn on Zn's site"}, "method": {"name": "r²SCAN supercell at one k-point, searched from several starting structures in PBEsol, corrected for its size, and set against HSE06's band edges", "program": "VASP 6.6.1, with our DFT code for the band edges and the permittivity, and pydefect 0.10.1 for the correction", "known_error": "Twenty-nine levels of Ti to Cu, nearly all in tetrahedral semiconductors, were 0.2 eV from measured ones on average, but both in gaps of over 3.5 eV were 0.8 too high; formation energies were 0.5 eV off for Schottky and Frenkel pairs, nearly all in halides, and a like calculation of neutral oxygen vacancies was 0.8 eV off."}, "notes": ["Charges from +3 to −1 were calculated, in a supercell of 48 atoms whose images lie 9.9 Å apart. There, at one mean-value k-point, away from Γ, VASP relaxed 23 defect structures with PBEsol, and then, with r²SCAN, the best at each charge that the defect held. A relaxation stops, often at its first step in the second functional, once it is predicted to gain under 4 meV more in the first or 8 meV in the second, and that gain is counted. One that runs out of steps may have up to 50 meV left. The size correction (after Kumagai and Oba) uses a static permittivity of 10.0 to 10.7 by axis.", "Where Mn has a partly filled d or f shell, its levels are less sure, since r²SCAN misplaces such a shell.", "The remaining notes are on the crystal's structure and ground state.", "r²SCAN puts Cu's and Ag's filled d levels too high, so such a compound's gap is typically 0.6 to 1.1 eV too narrow, and can close."], "caution": "Some of these results are doubtful; see the notes after them.", "structure": {"cell": {"a": 5.28, "c": 10.626}, "sites": [["Cu", "4d", 0, 0.5, 0.25], ["Zn", "2a", 0, 0, 0], ["Ge", "2b", 0, 0, 0.5], ["S", "8i", 0.2422, 0.2422, 0.373]], "relaxed_in": "r²SCAN", "starting_structure": "a calculated one from the Materials Project"}, "values": {"host_band_gap_eV": 1.64, "stable_charges": [0], "transition_levels": [], "formation_energy_with_fermi_level_at_valence_band_top_eV": {"0": 0.0, "-1": 2.07}, "formation_energy_with_fermi_level_in_mid_gap_eV": 0.0, "growth_for_these_energies": {"favours_the_defect": "most", "chemical_potentials_from_elements_at_0_K_eV": {"Mn": -1.64, "Zn": -1.37}, "in_equilibrium_with": ["elemental Ge", "solid Cu₅Ge₂S₇ (structure by analogy)", "solid MnS from the Materials Project", "solid Mn₂GeS₄"]}, "unpaired_electrons": {"0": 5}}, "ground_state": {"method": "r²SCAN", "program": "our DFT code", "energy_above_hull_meV_per_atom": 0, "magnetic_order": "none"}, "notes_on_the_results": {"notes": ["Aligned by the mean electrostatic potential, HSE06's valence-band top lies 0.67 eV below r²SCAN's, and its conduction-band bottom 0.16 eV above r²SCAN's, whose gap is 0.80 eV with the supercell's settings. Unless it is said below, a deep level stays put while those edges move, so its depth changes by that edge's shift.", "The defect is neutral at every Fermi level, with no level in the gap. No negative state was found to be stable in the gap (though the crossing (0/−1) lies only 0.43 eV inside the conduction band).", "At a charge of 0, with five unpaired electrons and 94% of the atoms' spin on one Mn, it has 4 S at 2.42 Å, where Zn had 4 S at 2.35 Å.", "These numbers aren't settled, and are only for information. With the Fermi level at the valence-band top, the formation energy came out at 3.31 eV at a charge of +3 and 3.04 eV at +2.", "With the Fermi level at the valence-band top, the formation energy is 2.33 eV at a charge of +1. By these runs that charge is never stable, and in a larger cell the defect may not keep it.", "Elemental Mn is taken as antiferromagnetic, body-centred cubic δ-Mn. That came out below α-Mn, the real form at room temperature, in the collinear magnetic orders that we calculated.", "At a charge of −1, where it isn't stable, the last carriers may be the band's own, which only so small a cell holds near the defect. Only the nearest neighbours are listed, so longer bonds may be left out.", "Another form of this crystal is 5 meV per atom lower, so this one may be unstable to a distortion that this supercell can't hold."]}, "run_times": {"this_property": ["Our DFT code, r²SCAN single point (8 atoms, 75 k-points): 4 s on 4 vCPUs (AMD EPYC).", "Our DFT code, HSE06 single point with band energies (8 atoms, 5×5×5 k-mesh, bands at 1 k-point): 28 s on 16 vCPUs (AMD EPYC).", "Our DFT code, r²SCAN single point with band energies (8 atoms, 147 k-points, bands at 4 k-points): 6 s on 4 vCPUs (AMD EPYC).", "Our DFT code, r²SCAN DFPT Γ-point phonons, permittivity and Born charges with their ground state (8 atoms, 245 k-points, 2,400-point non-uniform k-mesh for the field's response in a reduced basis): 9.8 min on 16 vCPUs (AMD EPYC).", "pydefect, finite-size charge corrections, 24 runs: 2 to 11 s each on 4 vCPUs, summing to 73 s.", "Its runs, timed or not, include those on the perfect crystal, and any on an element, but not those behind its hull of competing phases."]}}